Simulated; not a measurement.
{"formula": "LaCu3Rh4O12", "space_group": "Im-3", "property": "relaxed structure and formation energy", "method": {"name": "r²SCAN", "program": "dft", "known_error": "On oxides and halides in our tests, it missed measured formation enthalpies by 0.07 eV per atom and volumes by 1% on average. Its competing phases and elements may have used one too. Put on one zero, their energies agreed within 0.13 meV per atom in nine of ten, but about one magnetic run in fifty ended in another state."}, "notes": ["A learned potential took the relaxation's first steps, and DFT finished it. No distortion of lower symmetry was looked for, except any that an order of spins or orbitals brings, so the crystal may be unstable against one.", "The hull is built from a list of measured and predicted phases of these elements, in the same method. Most of those were relaxed by a learned potential and then loosely by DFT, which in a few left the potential's cell as it was.", "In our tests the cohesive energies of 22 transition metals missed by 0.4 eV per atom on average, and a compound carries its elements' errors in proportion.", "The formation energy is relative to double hcp La, fcc Cu, fcc Rh and O₂ molecules.", "Our list of phases has no other structure of this formula, so none was compared.", "r²SCAN binds monovalent Cu in oxides too weakly against divalent Cu and the metal, by about 0.1 eV for each Cu atom in our test against measurement. So it makes Cu₂O unstable against CuO and Cu, though the real one is stable.", "r²SCAN puts Cu's and Ag's filled d levels too high, so such a compound's gap is typically 0.8 to 1.5 eV too narrow, and can close."], "caution": "Some of these results are doubtful; see the notes after them.", "structure": {"cell": {"a": 7.447}, "sites": [["La", "2a", 0, 0, 0], ["Cu", "6b", 0, 0.5, 0.5], ["Rh", "8c", 0.25, 0.25, 0.25], ["O", "24g", 0, 0.1667, 0.3114]], "relaxed_in": "r²SCAN", "before_relaxation": {"source": "a calculated one from the Alexandria database", "space_group": "Im-3", "cell": {"a": 7.553}, "sites": [["La", "2a", 0, 0, 0], ["Cu", "6b", 0, 0.5, 0.5], ["Rh", "8c", 0.25, 0.25, 0.25], ["O", "24g", 0, 0.1658, 0.3076]]}}, "values": {"formation_energy_eV_per_atom": -1.266, "energy_above_hull_meV_per_atom": 0, "cohesive_energy_eV_per_atom": 4.84, "band_gap_eV": 0.05, "gap_is_direct": false, "least_direct_gap_eV": 0.11, "density_g_per_cm3": 7.5, "volume_Å3_per_atom": 10.33, "magnetic_order": "none", "dimensions_of_bonding": 3, "is_polar": false, "nearest_neighbours_Å": {"Cu–O": 1.87, "Rh–O": 2.02, "La–O": 2.63}, "neighbours": {"La": "12 O at 2.63 Å [LaO₁₂ icosahedron]", "Cu": "4 O at 1.87 Å [CuO₄ square, angles 83 to 97°]", "Rh": "6 O at 2.02 Å [RhO₆ octahedron]", "O": "1 Cu at 1.87 Å, 2 Rh at 2.02 Å and 1 La at 2.63 Å"}, "shortest_distances_of_other_pairs_Å": {"La–Rh": 3.22, "Cu–Rh": 3.22, "La–Cu": 3.72, "Cu–Cu": 3.72, "Rh–Rh": 3.72}, "lowest_mixture_of_other_formulas": [{"formula": "RhO2", "space_group": "P4_2/mnm", "share_of_atoms": 0.45, "formation_energy_eV_per_atom": -0.956, "structure_is_from": "the Materials Project"}, {"formula": "CuO", "space_group": "C2/c", "share_of_atoms": 0.3, "formation_energy_eV_per_atom": -0.771, "structure_is_from": "the Materials Project"}, {"formula": "LaRhO3", "space_group": "Pnma", "share_of_atoms": 0.25, "formation_energy_eV_per_atom": -2.389, "structure_is_from": "the Materials Project"}], "energy_above_that_mixture_meV_per_atom": -7}, "notes_on_the_results": {"notes": ["With a gap as narrow as this crystal's, r²SCAN can put the wrong valley lowest, as it does in Ge.", "Through its 12 O, La shares faces with 8 Rh, and edges with 6 Cu. Through its 4 O, Cu shares edges with 2 La, and corners with 8 Rh. Through its 6 O, Rh shares faces with 2 La, and corners with 6 Cu and 6 Rh (Rh–O–Rh 135°).", "The relaxed crystal is itself among the listed phases, one from Alexandria.", "No lower state came from starting with parallel or opposed spins.", "The band gap is indirect, from Γ to a point near k = (0.53, 0, 0). The least direct gap lies at Γ. Here k is in the reciprocal axes of the conventional cell."]}, "run_times": {"relaxation_and_ground_state": ["The learned potential PET-MAD, first guess at the structure, which DFT may not use (20 atoms): 10 s on 4 vCPUs (AMD EPYC).", "r²SCAN single point, 8 runs (20 atoms): from 7 s (5×5×5 k-mesh, light settings) to 17 s (8×8×8 k-mesh) on 4 vCPUs (AMD EPYC), summing to 87 s.", "r²SCAN single point, 7 runs (spin-polarised, light settings): from 9 s (20 atoms, 5×5×5 k-mesh) to 22 s (40 atoms, 54 k-points) on 16 vCPUs, summing to 1.8 min.", "r²SCAN relaxation (20 atoms, 6×6×6 k-mesh, 6 steps): 16 s on 16 vCPUs (AMD EPYC).", "r²SCAN single point with band energies (20 atoms, 6×6×6 k-mesh, bands at 65 k-points): 14 s on 16 vCPUs (AMD EPYC).", "r²SCAN single point with band energies (20 atoms, 6×6×6 k-mesh, bands at 12 k-points): 13 s on 4 vCPUs (AMD EPYC).", "Together these used 43 vCPU-minutes."]}}